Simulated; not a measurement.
{"fragment": "CH3CH2CH3", "formula": "C3H8", "face": "Ir(211)", "about": "Part of a network of reactions for the thermal atomic layer deposition of Ir on itself. The slab was cut from the crystal at rev-vdW-DF2's lattice (a = 3.859 Å), and is 8.5 Å thick, with its lowest 50% of atoms held. It has (111) terraces three atoms wide, between (100) steps. In rev-vdW-DF2's tests of this slab with Cl, CO and an adatom, a finer k-mesh than the energies' moved an energy of adsorption by up to 0.008 eV (0.4%), a wider cell (where the site was the same) by 0.009 eV (0.5%), and more held layers by 0.02 eV (1.2%), where the percentages are of those energies' mean size.", "method": "Plane-wave PAW DFT. rev-vdW-DF2 made the structures and vibrations, from starts that learned potentials proposed, and r²SCAN+rVV10, optB88-vdW and RPBE are single points on those structures. optB88-vdW is close kin to rev-vdW-DF2, so their agreement shows little, and RPBE has no dispersion, so it binds large fragments too weakly. A star marks what is adsorbed. Each fragment is alone in its cell on a clean face, where a film that grows is crowded and rough. Energies are electronic, with no zero-point energy unless they say so. The slab is Ir72, with its lowest 36 atoms held, in a cell of 1.09 nm² by 25 Å, with a dipole correction. Its k-mesh is 2×2 shifted for structures and 3×3 shifted for energies, which are extrapolated from a Gaussian smearing of 0.2 eV. Each energy had a search for lower electronic states. rev-vdW-DF2's also tested for a magnet, and the other methods have spin only where it found one. Free molecules and solids were relaxed in rev-vdW-DF2 too, in cells and meshes of their own, and each method has one cutoff for them and the slab. Atoms count as bonded within 1.22 times the sum of their covalent radii plus 0.1 Å, and hollows of different stacking aren't told apart. Wavenumbers are with the slab held still, so by the reduced mass the stretch of a bond to one of its atoms is too low, by up to about half where that atom is much the lighter.", "search": "The learned potential PET-MAD relaxed 112 starts, which were made by docking it at random sites. It then tried 64 changes to the lowest. Another learned potential relaxed 144 more starts. DFT relaxed 5 of the proposed structures.", "known_errors": ["Against 9 binding energies of H, O and small molecules on Ru, Rh and Ir, derived from measurements, the mean absolute error was 0.33 eV (29% of the mean size) in rev-vdW-DF2, 0.49 (43%) in r²SCAN+rVV10, 0.33 (29%) in optB88-vdW and 0.29 (25%) in RPBE. In rev-vdW-DF2, all of them were too strong. RPBE's error is mostly that of NH₃ and two alkanes, which it binds too weakly or not at all. In rev-vdW-DF2, 7 differences between them of over 0.2 eV (0.61 on average) were 25% off, and 100% had the right sign. So rev-vdW-DF2 missed our pass mark (0.2 eV and 25%, with differences under 50% off and 85% right in sign). Trends between faces are barely tested. No measured case had a halogen, a precursor or a large ligand, or was on Mo or a compound.", "A random 75 early fragments were searched again, about three times as hard and from another seed. In rev-vdW-DF2 that found a state over 0.1 eV lower (3% of a mean formation energy) in 6 of them, by at most 0.8 eV. The larger ones among them had had about 50 to 65 starts on PET-MAD, where later ones have 112."], "adsorption_energy_eV": {"reaction": "CH3CH2CH3(g) → CH3CH2CH3*", "rev-vdW-DF2": -0.53, "r²SCAN+rVV10": -0.71, "optB88-vdW": -0.57, "RPBE": 0.19, "range": "0.90 eV, 180% of their mean size (0.18 eV without RPBE)", "signs": "differ, but only by RPBE's"}, "formation_energy_eV": {"reaction": "3 CH4(g) → CH3CH2CH3* + 2 H2(g)", "rev-vdW-DF2": 0.81, "r²SCAN+rVV10": 0.8, "optB88-vdW": 0.77, "RPBE": 1.79, "range": "1.02 eV, 98% of their mean size (0.04 eV without RPBE)", "signs": "agree"}, "desorption": {"about": "Whole, by detailed balance with an ideal gas, assuming that every collision sticks with no barrier, on 15 sites a nm². It may react sooner. The adsorbate's atoms vibrate harmonically on a rigid slab, with imaginary modes and those under 50 cm⁻¹ raised to that, which understates the entropy of what is loosely bound.", "°C": [200, 300, 400], "rev-vdW-DF2_zero_point_change_on_adsorbing_eV": -0.05, "free_energy_of_adsorption_at_10_Pa_eV": {"rev-vdW-DF2": [0.54, 0.77, 0.99], "r²SCAN+rVV10": [0.36, 0.59, 0.81], "optB88-vdW": [0.5, 0.73, 0.95]}, "log10_rate_constant_per_s": {"rev-vdW-DF2": [9.9, 10.8, 11.4], "r²SCAN+rVV10": [7.9, 9.2, 10.1], "optB88-vdW": [9.4, 10.4, 11.1], "range": [2.0, 1.6, 1.3]}, "unbound_at_this_structure_or_too_weakly_bound_for_a_rate_in": ["RPBE"]}, "in_rev-vdW-DF2": {"bonded": "no bond to the slab", "bonds_to_the_slab_Å": "none, and the nearest contact is 2.05 Å", "own_bonds_Å": {"C1–C5": 1.52, "C5–H6": 1.14, "C5–C8": 1.52}, "bader_charge_e": 0.08, "bader_charges_e": {"C1": 0.03, "C5": 0.05, "C8": 0.01}, "work_function_eV": {"clean": 5.53, "with_it": 4.83}, "largest_move_of_a_slab_atom_Å": 0.03, "wavenumbers_cm-1": "36 51 56 92 105 193 279 337 377 673 840 863 897 1034 1104 1133 1176 1298 1306 1344 1364 1380 1421 1438 1440 2426 2525 2928 2947 2960 2989 3011 3031", "poses_and_their_eV_above_it_on_the_structures_mesh": [["no bond to the slab", 0.0], ["no bond to the slab", 0.02], ["H to 1 Ir", 0.03], ["no bond to the slab", 0.05]], "structure_Å": "C1 0.00 0.00 2.84; H2 0.63 0.02 3.75; H3 0.67 -0.09 1.97; H4 -0.52 0.96 2.76; C5 -0.98 -1.16 2.90; H6 -1.68 -1.10 2.00; H7 -1.67 -1.06 3.75; C8 -0.32 -2.53 2.92; H9 -1.03 -3.36 2.93; H10 0.37 -2.64 3.77; H11 0.37 -2.65 2.02"}, "run_times": ["a search for a fragment's poses with the learned potential PET-MAD (83 atoms): 724 s on 16 vCPUs (Intel Xeon).", "relaxations with a learned potential, and not DFT (83 atoms): 28 s on one shared H100.", "rev-vdW-DF2 relaxation of a slab, 6 runs (72 to 83 atoms): 37 to 678 s each on 16 vCPUs (AMD EPYC, Intel Xeon).", "rev-vdW-DF2 single point on a slab, with a search for lower electronic states, 3 runs (72 to 83 atoms): 23 to 432 s each on 16 vCPUs (AMD EPYC).", "r²SCAN+rVV10 single point on a slab, with a search for lower electronic states, 2 runs (72 to 83 atoms): 120 to 198 s each on 16 vCPUs (AMD EPYC).", "optB88-vdW single point on a slab, with a search for lower electronic states, 2 runs (72 to 83 atoms): 48 to 83 s each on 16 vCPUs (AMD EPYC, Intel Xeon).", "RPBE single point on a slab, with a search for lower electronic states, 2 runs (72 to 83 atoms): 37 to 70 s each on 16 vCPUs (AMD EPYC).", "rev-vdW-DF2 force constants of an adsorbate by finite differences in the DFT code, 2 runs (83 atoms): 915 to 1,762 s each on 16 vCPUs (AMD EPYC)."]}